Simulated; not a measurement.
{"material": "amorphous Si₇₅Al₂₅ oxynitride with 20% N", "nominal_atomic_percent": {"Al": 9.24, "N": 12.61, "O": 50.42, "Si": 27.73}, "how_its_cells_were_made": "The learned potential PET-MAD-S 1.6 cooled 6 melts of about 100 atoms (starting temperature 3700 to 4400 K) at 81 to 96 K/ps, with its pressure corrected to DFT's, to 45% of their starting temperature, and then to 300 K in a few ps. VASP, in r²SCAN+rVV10 without spin, then relaxed each glass's atoms and volume at 0 K. Springs kept the hot anions from pairing. So fast a quench leaves more disorder than a real glass has, and the composition may really crystallise or unmix.", "cell": "Number 6 of 6. One cell's values scatter about the glass's.", "atoms_in_the_cell": {"Al": 10, "N": 12, "O": 51, "Si": 27}, "structure": {"method": "A learned potential's quench, last relaxed in r²SCAN+rVV10 by our DFT code.", "cubic_cell_side_angstrom": 10.879, "positions_angstrom": {"Al": [[3.41, 8.41, 9.68], [7.48, 3.28, 8.31], [8.54, 5.12, 5.96], [7.43, 7.5, 5.95], [2.28, 4.21, 1.86], [7.67, 3.38, 3.44], [0.97, 3.79, 4.53], [6.09, 4.87, 10.16], [2.21, 2.08, 8.2], [9.52, 0.57, 7.95]], "N": [[8.8, 4.11, 7.42], [3.72, 3.46, 2.82], [9.21, 2.41, 2.8], [6.18, 4.59, 3.39], [4.82, 4.82, 0.73], [3.2, 7.24, 0.1], [2.63, 6.12, 2.24], [10.02, 2.89, 0.23], [7.32, 3.56, 10.14], [6.81, 5.83, 5.81], [6.73, 0.05, 5.41], [0.61, 3.1, 8.56]], "O": [[8.78, 4.79, 4.16], [6.37, 8.95, 3.53], [0.08, 10.67, 8.46], [0.49, 6.96, 0.4], [10.8, 8.06, 8.85], [8.28, 8.64, 4.83], [8.85, 10.7, 3.58], [0.7, 3.72, 2.69], [2.1, 10.45, 4.77], [2.03, 9.33, 9.44], [0.05, 3.98, 5.93], [3.03, 1.36, 9.57], [5.8, 10.7, 7.93], [5.7, 4.48, 8.35], [6.38, 2.76, 1.91], [2.06, 5.12, 4.61], [6.94, 9.02, 9.47], [2.28, 2.48, 4.76], [1.63, 8.92, 6.94], [4.62, 4.1, 5.6], [8.6, 1.72, 9.0], [7.04, 8.67, 1.03], [4.77, 1.73, 4.83], [0.15, 1.32, 4.48], [9.45, 4.98, 1.76], [5.13, 7.23, 2.06], [7.68, 6.77, 2.64], [4.39, 6.36, 4.46], [10.87, 8.96, 5.02], [10.09, 6.99, 3.54], [7.35, 2.6, 4.92], [1.81, 1.09, 6.83], [6.53, 8.59, 6.84], [4.57, 8.18, 8.45], [4.88, 1.06, 0.69], [0.16, 0.29, 2.17], [7.69, 1.1, 0.49], [9.94, 1.73, 6.76], [2.29, 7.8, 4.56], [6.54, 6.54, 10.31], [2.37, 0.02, 0.79], [1.66, 3.86, 0.24], [6.08, 2.41, 7.07], [10.76, 9.51, 0.23], [8.95, 7.57, 10.56], [9.25, 6.82, 6.04], [3.42, 3.18, 7.62], [1.61, 8.75, 1.95], [6.51, 0.38, 2.76], [8.45, 10.26, 7.4], [4.44, 9.94, 10.13]], "Si": [[5.24, 3.95, 2.15], [1.58, 9.01, 5.34], [3.84, 2.98, 4.44], [7.37, 7.88, 10.52], [6.34, 1.19, 1.4], [10.1, 3.47, 1.87], [5.63, 5.36, 4.77], [2.83, 6.38, 4.02], [8.99, 5.93, 2.99], [9.97, 0.93, 3.26], [4.16, 6.34, 1.15], [0.48, 3.33, 10.18], [7.27, 10.3, 3.89], [3.63, 0.42, 10.7], [10.46, 8.05, 10.43], [6.55, 7.9, 2.34], [6.97, 10.13, 6.88], [5.51, 9.41, 8.85], [0.88, 9.31, 8.34], [1.87, 7.34, 1.17], [1.53, 1.0, 5.29], [9.71, 7.9, 4.85], [4.88, 3.6, 7.27], [1.0, 10.12, 1.26], [10.25, 3.23, 7.21], [6.26, 1.65, 5.52], [8.38, 2.33, 10.51]]}}, "density": {"method": "The volume that VASP's r²SCAN+rVV10 gave after the learned potential's quench.", "known_error": "It was 4% from the measured density (root mean square) in 45 oxide glasses and dense films.", "g_per_cm3": 2.59}, "thermal_conductivity": {"method": "Calculated by the harmonic theory of Allen and Feldman, in r²SCAN+rVV10 without spin, by our plane-wave PAW DFT code. That relaxed the cell's atoms again at its volume, to 0.003 eV/Å, and found its force constants by perturbation theory, at 500 eV and Γ. They were interpolated to 4×4×4 wavevectors, with the long-ranged forces of the Born charges. A mode's diffusivity sums its couplings to the others by the heat flux, and we gave that sum's delta function a Gaussian's standard deviation of 1.5 meV, which is four spacings of the lower half of the modes. The modes have Bose–Einstein statistics, and the structure is frozen at every temperature. Anharmonicity, the long free paths of sound waves, any electrons' heat and a film's interfaces are left out.", "known_error": "It usually reads low, and it failed its check on films. For about 55 bulk oxide glasses at room temperature, it gave a median 0.8 of the measured value, and 0.65 to 1.1 for eight in ten. About a quarter of those were measured as diffusivities, which we multiplied by our own heat capacities. For 19 oxide and nitride films the median was 0.8 too, but that range was 0.5 to 1.6, and it predicted the changes between one laboratory's films no better than assuming none. In–Zn and In–Ga–Zn oxides read 0.45 to 0.75, and no oxide of Hf or Zr could be checked. Other temperatures are nearly unchecked, and the cold values can be much lower still, as Si₃N₄'s was at 100 K.", "at_300_k_w_per_m_k": 1.04, "along_x_y_and_z_at_300_k_w_per_m_k": [1.15, 0.963, 0.995], "by_temperature_w_per_m_k": {"100 K": 0.461, "150 K": 0.679, "200 K": 0.837, "250 K": 0.951, "300 K": 1.04, "400 K": 1.15, "500 K": 1.22, "600 K": 1.27}}, "dielectric_response": {"method": "Perturbation theory in r²SCAN+rVV10 by our DFT code, on a shifted 2×2×2 mesh, with the ions' part from the harmonic modes at Γ. One soft mode can dominate that part in a cell.", "known_error": "These weren't themselves checked against measurements. In 356 oxide cells both constants were a median 2% above those of a method in VASP, whose static constant erred by about 25% against measured oxides. That one was 1.6 to 1.8 times too high for five of nine films with much La or Zr, and only 0.4 to 0.6 of the four highest measured constants, those of Nb₂O₅, SrTa₂O₆, LaLuO₃ and a bismuth borate.", "electronic_dielectric_constant": 2.64, "static_dielectric_constant": 6.42, "mean_born_charges_e": {"Al": 2.69, "N": -2.04, "O": -1.74, "Si": 3.21}}, "run_times": ["r²SCAN+rVV10 relaxation, perturbation theory with a field and Allen–Feldman sums in our DFT code (100 atoms): 297 s on 16 vCPUs (AMD EPYC)."]}